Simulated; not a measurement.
{"formula": "Hf(CN2)2", "space_group": "Pbcn", "property": "Seebeck coefficient against doping and temperature", "of": {"carriers": "holes"}, "method": {"name": "Boltzmann equation at a constant relaxation time, on HSE06's bands with spin–orbit coupling, as our own script fitted them to its levels and r²SCAN's", "program": "The DFT code and BoltzTraP2 26.3.1", "known_error": "In our only tests with gaps over 1 eV in r²SCAN, on three oxides and TiCoSb, whose gaps reach 2.2 eV, it fell short of all 14 measured coefficients, typically by a third. Our checks add no k-points between the lines that a note describes, so a value can occasionally be off by several times what they show, above all where many bands cross near an edge, as in a supercell."}, "notes": ["Each mass is that of one parabolic band with as many holes and the same conductivity or Seebeck coefficient.", "The values without an axis are for grains of all orientations side by side.", "While one sign of carrier conducts, the coefficient depends on how the relaxation time changes with energy, and not on its length. The second set of values has scattering in proportion to the density of states, which in doped crystals missed measurements by more, nearly always falling short, and sometimes had the wrong sign.", "The highest power factor is sought among the dopings of 10¹⁷ to 10²¹ per cm³ that give the coefficient the carriers' own sign, and leave the Fermi level within 0.5 eV of the gap.", "Doping only moves the Fermi level in the static crystal's bands, which is crude at 10²¹ per cm³. Phonon drag and polarons are left out, and whether the crystal can be so doped or so heated isn't calculated.", "The remaining notes are on the crystal's structure and ground state.", "The gap in r²SCAN is typically 20 to 30% too narrow, by our tests."], "values": {"net_doping_per_cm3": [1e+18, 1e+19, 1e+20, 1e+21], "seebeck_coefficient_microvolt_per_K": {"300 K": [559, 362, 179, 64], "600 K": [664, 466, 273, 112], "900 K": [720, 522, 326, 145]}, "seebeck_coefficient_with_scattering_by_density_of_states_microvolt_per_K": {"300 K": [501, 305, 124, 20], "600 K": [592, 394, 202, 49], "900 K": [648, 450, 255, 80]}, "seebeck_coefficient_by_axis_microvolt_per_K": {"a": {"300 K": [560, 363, 180, 61], "600 K": [662, 465, 272, 108], "900 K": [717, 519, 323, 141]}, "b": {"300 K": [null, null, 182, 70], "600 K": [670, 473, 280, 120], "900 K": [727, 529, 333, 150]}, "c": {"300 K": [538, 341, 155, 50], "600 K": [634, 436, 244, 101], "900 K": [706, 508, 314, 153]}}, "conductivity_over_relaxation_time_1e18_per_ohm_m_s": {"300 K": [0.023, 0.23, 2.3, 18], "600 K": [0.02, 0.2, 2.0, 17], "900 K": [0.017, 0.17, 1.7, 14]}, "conductivity_over_relaxation_time_by_axis_1e18_per_ohm_m_s": {"a": {"300 K": [0.044, 0.43, 4.2, 35], "600 K": [0.038, 0.38, 3.7, 31], "900 K": [0.032, 0.32, 3.1, 26]}, "b": {"300 K": [null, null, 2.1, 18], "600 K": [0.02, 0.2, 1.9, 17], "900 K": [0.017, 0.17, 1.7, 15]}, "c": {"300 K": [0.0043, 0.043, 0.39, 2.0], "600 K": [0.0031, 0.03, 0.28, 1.9], "900 K": [0.0023, 0.023, 0.22, 1.7]}}, "fermi_level_below_the_valence_band_top_eV": {"300 K": [-0.1, -0.04, 0.03, 0.18], "600 K": [-0.27, -0.15, -0.02, 0.16], "900 K": [-0.46, -0.28, -0.1, 0.12]}, "conductivity_mass_in_electron_masses": {"300 K": [1.2, 1.2, 1.3, 1.5], "600 K": [1.4, 1.4, 1.4, 1.7], "900 K": [1.7, 1.7, 1.7, 2.0]}, "seebeck_mass_in_electron_masses": {"300 K": [1.7, 1.7, 1.7, 2.2], "600 K": [1.9, 1.9, 1.9, 2.1], "900 K": [1.9, 1.9, 1.9, 1.9]}, "highest_power_factor_over_relaxation_time_1e10_W_per_m_K2_s": {"300 K": null, "600 K": 22, "900 K": 31}, "doping_at_that_power_factor_per_cm3": {"300 K": null, "600 K": 6e+20, "900 K": 7e+20}, "seebeck_coefficient_at_that_power_factor_microvolt_per_K": {"300 K": null, "600 K": 142, "900 K": 170}, "gap_of_these_bands_eV": 3.86}, "structure": {"cell": {"a": 9.234, "b": 8.236, "c": 5.945}, "sites": [["Hf", "4c", 0, 0.1135, 0.25], ["C", "8d", 0.2353, 0.1449, 0.6118], ["N", "8d", 0.1208, 0.0744, 0.5607], ["N", "8d", 0.1546, 0.2872, 0.1579]], "relaxed_in": "r²SCAN", "starting_structure": "a calculated one from the Open Quantum Materials Database"}, "ground_state": {"method": "r²SCAN", "program": "dft", "energy_above_hull_meV_per_atom": 25, "magnetic_order": "none"}, "notes_on_the_results": {"notes": ["The bands are r²SCAN's, corrected by a fit to HSE06's own levels at 36 k-points. Near the edges the fit misses a point that is left out of it by about 2 meV, on average.", "The bands have a gap of 3.86 eV, against a gap of 3.11 eV in r²SCAN with spin–orbit coupling.", "Within 0.3 eV of their top, the valence bands have maxima at Γ (one valley) and at the zone-boundary point k = (0, 0, 0.5) (one valley, 0.13 eV lower). Here k is in the reciprocal axes of the conventional cell. Valleys with a barrier of under 15 meV between them count as one. Where two bands cross, the interpolation can make the crossing look like a valley.", "The sums count the calculated bands' states within 1.2 eV of the band edges, with BoltzTraP2's limit on the Fermi function's argument (fd._FD_XMAX) set to 60. For the second set, our script finds the mean squared velocity at each energy in bins of 0.005 meV, on up to eight randomly shifted k-meshes.", "BoltzTraP2 interpolated the bands from 409 k-points that symmetry leaves distinct, and misses further points near the edges by about 1 meV. The crystal's lattice planes lie up to 9.2 Å apart, so each k-point near a band edge was put on a line of 12 across the zone, at right angles to those planes. As a check, the sums were repeated with lines of half as many, and with a Fourier series that is smoother from one line to the next, each time with other random shifts. That changes the given tables of Seebeck coefficients and conductivities by 4% or less, with a coefficient's size taken as at least 86 μV/K and at most 500. Any that it changes by over 5%, or doesn't give, is null, as is an axis's coefficient wherever its conductivity is. So is any mass or power factor that rests on one, or itself changes by over 10%, or whose best doping isn't settled."]}, "run_times": {"this_property": ["r²SCAN+SOC single point with band energies, 5 runs (28 atoms, 24 k-points): from 18 s (bands at 6 k-points) to 44 s (bands at 36 k-points) on 16 vCPUs (AMD EPYC), summing to 3.0 min.", "Gaussian-process model of a hybrid's correction to the bands, 3 runs: 1 to 2 s each on 4 vCPUs (AMD EPYC), summing to 5 s.", "HSE06+SOC single point with band energies, 5 runs (28 atoms, 12 k-points, bands at 6 k-points, light settings): 77 to 98 s each on 32 vCPUs (AMD EPYC), summing to 7.3 min.", "r²SCAN+SOC single point with band energies, 5 runs (28 atoms, 24 k-points): from 75 s to 2.6 min (both of those: bands at 61 k-points) on 16 vCPUs (Intel Xeon), summing to 10 min.", "BoltzTraP2, band interpolation and Boltzmann transport, 3 runs (28 atoms, 18 bands): from 17 s to 20 s (both of those: 409 irreducible k-points) on 4 vCPUs (Intel Xeon), summing to 55 s.", "BoltzTraP2, band interpolation and search for valleys (28 atoms, 18 bands, 112 irreducible k-points): 2 s on 4 vCPUs (Intel Xeon).", "Together these used 7.6 vCPU-hours."]}}